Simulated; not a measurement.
{"formula": "Y3Ir2In3", "space_group": "P-62m", "property": "electron–phonon coupling and superconductivity", "method": {"name": "Harmonic phonons and their coupling to the electrons by linear response in PBEsol, with spin–orbit coupling, and then the isotropic Eliashberg equations, with an assumed μ* of 0.13, the conventional value (arXiv:cond-mat/9604124), which we take at the phonons' root mean square energy", "program": "dft", "known_error": "In our tests on 11 heavy superconductors it gave 0.4 to 3.4 times the measured transition temperatures, and typically 0.8 times."}, "notes": ["The mesh of phonons stands for a supercell 11 Å wide. The electrons' smearing of 0.4 eV, with which the phonons were calculated, can hide a weak charge-density wave. For the sums over the Fermi surface, the phonons and their coupling were interpolated onto a much denser mesh.", "Our own script gets the gap at 0 K, which is Δ and not 2Δ, from the isotropic transition by Mitrović's fit, the coherence length from that gap, and the penetration depth from λ and the plasma energy, as means over directions for a crystal without defects.", "It's in PBEsol since we don't run r²SCAN's linear response with spin–orbit coupling."], "caution": "Some of these results are doubtful; see the notes after them.", "structure": {"cell": {"a": 7.551, "c": 3.707}, "sites": [["Y", "3f", 0.4207, 0, 0], ["Ir", "2d", "1/3", "2/3", 0.5], ["In", "3g", 0.7636, 0, 0.5]], "relaxed_in": "r²SCAN", "starting_structure": "a calculated one from the Alexandria database"}, "values": {"electron_phonon_coupling_lambda": 0.57, "lambda_by_the_element_that_moves": {"Y": 0.15, "Ir": 0.17, "In": 0.24}, "three_lowest_branches_share_of_lambda_percent": 33, "most_strongly_coupled_share_of_the_zone_that_gives_half_of_lambda_percent": 41, "superconducting_temperature_K": 1.2, "superconducting_temperature_at_other_mu_star_K": {"0.10": 1.9, "0.16": 0.72}, "superconducting_temperature_anisotropic_K": 1.4, "superconducting_temperature_by_mcmillans_formula_K": 1.4, "superconducting_temperature_by_allen_and_dynes_formula_K": 1.4, "superconducting_gap_meV": 0.19, "gap_spread_percent": 61, "london_penetration_depth_nm": 73, "coherence_length_nm": 280, "sommerfeld_coefficient_with_phonon_enhancement_mJ_per_K2_per_mol_of_formula_units": 19, "states_of_both_spins_at_fermi_level_per_eV_per_atom": 0.64, "plasma_energy_eV": 3.4, "root_mean_square_fermi_speed_1e6_m_per_s": 0.39, "coupling_weighted_logarithmic_mean_phonon_energy_meV": 9.4, "coupling_weighted_root_mean_square_phonon_energy_meV": 12, "lambda_times_mean_square_phonon_energy_meV2": 81, "phonon_energy_below_which_half_of_lambda_lies_meV": 9.7, "highest_phonon_energy_meV": 24}, "ground_state": {"method": "r²SCAN", "program": "dft", "energy_above_hull_meV_per_atom": 48, "magnetic_order": "none"}, "notes_on_the_results": {"notes": ["The values aren't for the structure given, but for the one to which it relaxes again in PBEsol without spin–orbit coupling, where its volume is 2.9% smaller.", "The anisotropic transition temperature is from equations that let the gap vary over the Fermi surface, and follow the density of states away from the Fermi level. At a quarter of that temperature, the middle 90% of the states at the Fermi level have gaps of 0.15 to 0.28 meV, a spread of 61% of their mean.", "With an eighth of the points on the mesh for the Fermi surface, λ comes out 1% higher, and the transition within 0.1 K. The full mesh's density of states is within 3% of the converged one. The phonons' own mesh wasn't refined. At q = (0, 0, 0.5) and q = (0.5, 0, 0.5) in the reciprocal axes of the cell that is given, where a distortion would double the primitive cell, the phonons are merely interpolated, so an instability there could be missed."]}, "run_times": {"this_property": ["PBEsol single point, 2 runs (8 atoms): 7 s (54 k-points) and 14 s (686 k-points) on 4 vCPUs (Intel Xeon).", "PBEsol relaxation (8 atoms, 250 k-points, 4 steps): 16 s on 4 vCPUs (Intel Xeon).", "PBEsol+SOC DFPT electron–phonon coupling with its ground state, Boltzmann resistivity and Eliashberg equations (8 atoms, 324 k-points, 12-point q-mesh, 6,144-point fine k- and q-mesh): 34 min on 60 vCPUs (Intel Xeon).", "Together these used 34 vCPU-hours."]}}